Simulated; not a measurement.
{"material": "amorphous SiO₂/largely crystalline HfO₂ with an oxide layer of 75% Ca and 25% Ra", "family": "dipole layers between amorphous silica and largely crystalline hafnia", "design": {"dopant": "Ca", "codopant": "Ra", "share": 25}, "added_cations_1e14_per_cm2": {"Ca": 5.44, "Ra": 1.81}, "method": "Learned potentials made this structure. NEP89 quenched the two films, and PET-MAD relaxed them, and then, with every mass set to 25 u, melted the middle of the stack at 5000 K, held it at 3200 K for 4.5 ps, cooled it to 1400 K in 9 ps and then to 100 K, and relaxed it. r²SCAN at 500 eV (PAW, Γ point, dipole correction) then relaxed it for up to 12 steps, towards 0.12 eV/Å. Atoms tagged 0 stayed where the potentials put them, and those tagged 2 moved as one body. The undoped stacks' and crystalline oxides' values were calculated beforehand in the DFT code, with the same PAW files. A threshold shift is the vacuum step of a blank, which is the same stack with a layer of HfO₂, less this stack's.", "check_against_measurements": "This method missed its check: for six elements, differences between mean shifts were 0.32 V off, where 0.25 was allowed and predicting no change gives 0.44. That supports a large change's direction, and not its size. The other quantities are unchecked. No measured shift was compared for Ca. No measured shift was compared for Ra.", "limits": "There is no silicon channel, gate metal or fixed charge, and the layer was put at the interface by hand. The potentials have no explicit long-range electrostatics. PET-MAD's energies favour large dipoles more than r²SCAN's do, so it probably exaggerates differences between layers. The slab's free faces can set its gap. The melt's height is fixed by an assumed volume for each oxide, which the added thickness mostly repeats.", "note": "This is one small glass. Its step scatters from glass to glass by 0.6 to 1.2 V, depending on the layer, so only the mean of many is a prediction. A state's shares are as the DFT code divides it among the atoms, and another division would give other shares.", "zero_of_the_shifts": "The blank only adds HfO₂ to HfO₂, which should shift nothing, yet its vacuum step lies 0.26 ± 0.05 V from that of the stack with no layer, for an unknown cause. So the zero of these shifts is unsure by about that much, and those from the blank were mostly more negative than the measured ones.", "threshold_shift_of_all_cells_V": {"mean": -1.107, "standard_error": 0.083, "cells": 127, "mean_from_the_stack_with_no_layer": -0.846}, "r2SCAN": {"vacuum_step_hafnia_less_silica_eV": -0.894, "slab_gap_eV": 3.825, "highest_filled_state_shares": {"O": 0.94, "Si": 0.0, "Hf": 0.05, "Ra": 0.01, "Ca": 0.01}, "lowest_empty_state_shares": {"O": 0.58, "Si": 0.36, "Hf": 0.02, "Ra": 0.01, "Ca": 0.02}, "threshold_shift_V": -0.751, "largest_force_left_eV_per_angstrom": 0.068, "dopants": {"Ca": {"effective_coordination_number": 5.05, "oxygen_bond_angstrom": 2.364, "share_of_its_oxygens_on_Si": 0.36, "share_of_its_oxygens_on_Hf": 0.72}, "Ra": {"effective_coordination_number": 5.3, "oxygen_bond_angstrom": 2.774, "share_of_its_oxygens_on_Si": 0.5, "share_of_its_oxygens_on_Hf": 0.71}}, "Si_O_Si_bridges": 42, "oxygens_on_one_Si": 11, "O_O_bonds": 0}, "structure_from_the_learned_potentials": {"cell_angstrom": [10.5, 10.5, 29.0], "elements": "O O O O O O Si Si Si O O O Si O Si Si Si Si O O O O O Si O O O Si O O Si O O O Si O O O Si O O Si O O O O O Si Si O Si O O O O O Si O O Si O Si O Si Si Si O O Si O O O O Hf Hf O Hf Hf O O Hf O O O Hf O O O O O O O Hf O Hf O O O O O Hf Hf O O O Hf Hf Hf O Hf O Hf O O O Hf O Hf O O O O O Hf O O O O O Hf O O Hf O Hf O O O Hf O O Hf Hf O Ra O O Ra Ca O O Ca Ca Ca Ca O O O O Ca", "tags": "1100110000001101000110000111010110110110110000010000101110000101010101111222211212222121212221212122212221121111211212122121111222121111111122121111111111111111", "positions_angstrom": [[8.658, 4.434, 11.961], [3.31, 5.498, 10.518], [2.245, 6.961, 5.939], [9.739, 0.756, 5.152], [0.761, 1.209, 10.964], [7.611, 10.274, 13.214], [4.377, 3.445, 6.72], [8.325, 4.834, 6.5], [2.793, 5.748, 6.867], [3.972, 4.904, 6.088], [1.731, 2.239, 8.79], [9.006, 8.667, 5.48], [6.316, 0.424, 14.008], [1.749, 5.027, 15.357], [6.05, 4.673, 8.728], [9.054, 0.519, 13.369], [5.438, 9.182, 6.556], [8.047, 7.608, 6.277], [8.058, 1.578, 6.923], [3.24, 1.099, 13.097], [4.057, 8.029, 10.348], [2.16, 9.079, 7.689], [0.265, 2.458, 6.729], [9.608, 6.411, 8.511], [4.755, 3.789, 8.28], [7.224, 4.038, 9.735], [0.088, 3.837, 13.78], [0.696, 10.116, 11.269], [3.973, 8.956, 5.881], [8.906, 2.054, 12.902], [6.451, 1.424, 6.8], [2.162, 1.359, 16.115], [3.91, 3.332, 14.443], [10.213, 9.863, 7.359], [8.717, 4.314, 10.329], [9.78, 3.154, 9.86], [1.187, 9.284, 5.282], [5.589, 6.051, 9.383], [4.179, 2.365, 13.151], [9.506, 5.06, 7.613], [9.277, 5.847, 9.993], [2.814, 4.44, 11.568], [5.422, 9.258, 8.199], [1.712, 4.614, 7.339], [3.032, 2.526, 6.606], [6.487, 8.022, 6.15], [5.645, 2.652, 6.088], [4.059, 6.639, 9.646], [9.346, 2.083, 6.063], [3.34, 6.514, 8.18], [2.411, 8.58, 6.153], [6.914, 4.845, 7.347], [9.701, 0.542, 14.879], [8.411, 7.38, 7.886], [0.422, 9.408, 9.835], [9.933, 10.084, 12.368], [0.802, 2.564, 10.124], [0.404, 7.352, 8.282], [8.251, 6.157, 5.563], [1.647, 2.975, 7.361], [6.047, 0.08, 5.997], [0.988, 5.236, 13.922], [5.942, 1.275, 8.333], [9.016, 3.611, 13.325], [10.173, 9.781, 5.738], [5.528, 10.493, 9.196], [8.738, 3.546, 5.579], [5.402, 0.055, 10.71], [0.667, 8.96, 8.303], [4.011, 3.39, 11.88], [1.857, 9.485, 12.114], [5.726, 1.774, 13.302], [2.468, 4.32, 20.245], [2.111, 4.365, 22.316], [9.108, 4.359, 22.322], [0.36, 0.224, 22.024], [0.365, 6.949, 23.417], [7.374, 0.178, 19.664], [5.739, 9.449, 20.175], [7.363, 5.474, 22.037], [8.587, 1.053, 16.714], [7.363, 0.225, 22.031], [5.614, 5.805, 23.848], [0.344, 2.946, 21.833], [3.861, 1.696, 23.417], [7.624, 10.251, 17.792], [2.11, 0.556, 23.834], [8.103, 4.154, 14.514], [5.608, 2.993, 23.801], [2.009, 9.246, 20.148], [2.12, 8.249, 23.78], [3.879, 8.198, 21.828], [0.356, 1.697, 23.416], [4.406, 6.777, 14.271], [3.87, 6.951, 23.416], [0.322, 9.025, 17.816], [9.115, 8.246, 23.794], [5.581, 4.606, 16.177], [2.116, 5.809, 23.84], [2.103, 2.996, 23.783], [5.615, 9.611, 22.312], [0.094, 8.345, 19.642], [9.111, 0.551, 23.842], [3.864, 0.225, 22.022], [5.62, 8.247, 23.792], [7.304, 3.335, 19.431], [3.801, 2.824, 19.761], [5.614, 4.36, 22.324], [7.296, 6.87, 15.666], [2.937, 5.644, 18.652], [9.092, 7.036, 19.611], [3.914, 5.249, 15.25], [5.606, 0.55, 23.84], [7.824, 2.779, 17.374], [3.234, 6.452, 16.839], [7.359, 1.697, 23.424], [5.858, 1.746, 19.384], [9.11, 9.61, 22.315], [2.176, 1.626, 19.431], [9.118, 5.803, 23.846], [3.869, 2.946, 21.835], [10.443, 1.289, 17.707], [3.867, 5.473, 22.032], [1.797, 10.376, 17.351], [3.689, 9.74, 17.908], [5.612, 4.247, 20.209], [9.619, 5.5, 16.716], [9.102, 2.994, 23.8], [7.357, 2.944, 21.839], [2.113, 9.615, 22.308], [9.08, 9.629, 20.22], [0.361, 5.472, 22.031], [3.902, 8.818, 19.65], [3.648, 3.83, 18.048], [0.214, 2.321, 19.551], [0.577, 3.823, 18.39], [9.155, 4.101, 20.175], [8.662, 1.708, 19.717], [9.754, 5.403, 18.66], [4.328, 6.941, 19.314], [0.359, 8.196, 21.831], [7.367, 6.951, 23.423], [7.53, 5.086, 16.278], [7.369, 8.195, 21.834], [8.124, 7.28, 13.412], [7.043, 0.955, 15.371], [2.245, 5.204, 12.889], [4.872, 1.986, 16.516], [0.837, 3.149, 16.253], [5.248, 9.762, 14.236], [7.563, 5.157, 18.425], [4.312, 8.378, 15.799], [6.833, 6.741, 19.94], [4.053, 9.332, 12.095], [0.9, 7.191, 16.231], [0.11, 6.565, 13.993], [1.504, 3.7, 10.992], [2.067, 9.155, 15.781], [1.084, 6.544, 18.809], [1.624, 0.132, 14.144]]}, "structure_after_r2SCAN": {"cell_angstrom": [10.5, 10.5, 29.0], "elements": "O O O O O O Si Si Si O O O Si O Si Si Si Si O O O O O Si O O O Si O O Si O O O Si O O O Si O O Si O O O O O Si Si O Si O O O O O Si O O Si O Si O Si Si Si O O Si O O O O Hf Hf O Hf Hf O O Hf O O O Hf O O O O O O O Hf O Hf O O O O O Hf Hf O O O Hf Hf Hf O Hf O Hf O O O Hf O Hf O O O O O Hf O O O O O Hf O O Hf O Hf O O O Hf O O Hf Hf O Ra O O Ra Ca O O Ca Ca Ca Ca O O O O Ca", "tags": "1100110000001101000110000111010110110110110000010000101110000101010101111222211212222121212221212122212221121111211212122121111222121111111122121111111111111111", "positions_angstrom": [[8.634, 4.385, 11.941], [3.34, 5.47, 10.55], [2.245, 6.961, 5.939], [9.739, 0.756, 5.152], [0.734, 1.192, 10.956], [7.493, 10.15, 13.16], [4.377, 3.445, 6.72], [8.325, 4.834, 6.5], [2.793, 5.748, 6.867], [3.972, 4.904, 6.088], [1.731, 2.239, 8.79], [9.006, 8.667, 5.48], [6.211, 0.258, 14.002], [1.674, 4.854, 15.353], [6.05, 4.673, 8.728], [8.925, 0.428, 13.318], [5.438, 9.182, 6.556], [8.047, 7.608, 6.277], [8.058, 1.578, 6.923], [3.121, 1.028, 13.015], [4.057, 8.015, 10.35], [2.16, 9.079, 7.689], [0.265, 2.458, 6.729], [9.608, 6.411, 8.511], [4.755, 3.789, 8.28], [7.219, 4.033, 9.725], [0.016, 3.698, 13.738], [0.613, 10.101, 11.264], [3.973, 8.956, 5.881], [8.754, 1.969, 12.867], [6.451, 1.424, 6.8], [2.06, 1.175, 16.142], [3.797, 3.183, 14.478], [10.213, 9.863, 7.359], [8.718, 4.292, 10.317], [9.771, 3.136, 9.827], [1.187, 9.284, 5.282], [5.588, 6.051, 9.385], [4.087, 2.272, 13.167], [9.506, 5.06, 7.613], [9.269, 5.832, 9.985], [2.794, 4.41, 11.586], [5.422, 9.258, 8.199], [1.712, 4.614, 7.339], [3.032, 2.526, 6.606], [6.487, 8.022, 6.15], [5.645, 2.652, 6.088], [4.05, 6.619, 9.658], [9.346, 2.083, 6.063], [3.34, 6.514, 8.18], [2.411, 8.58, 6.153], [6.914, 4.845, 7.347], [9.595, 0.429, 14.82], [8.411, 7.38, 7.886], [0.382, 9.415, 9.812], [9.807, 10.054, 12.275], [0.789, 2.545, 10.118], [0.404, 7.352, 8.282], [8.251, 6.157, 5.563], [1.647, 2.975, 7.361], [6.047, 0.08, 5.997], [0.909, 5.101, 13.93], [5.942, 1.275, 8.333], [8.938, 3.516, 13.297], [10.173, 9.781, 5.738], [5.519, 10.497, 9.197], [8.738, 3.546, 5.579], [5.369, 0.077, 10.704], [0.667, 8.96, 8.303], [3.972, 3.344, 11.921], [1.743, 9.423, 12.114], [5.617, 1.64, 13.358], [2.407, 4.056, 20.272], [2.041, 4.058, 22.334], [9.038, 4.052, 22.34], [0.29, -0.084, 22.042], [0.295, 6.641, 23.435], [7.312, -0.11, 19.674], [5.662, 9.181, 20.189], [7.293, 5.167, 22.055], [8.498, 0.788, 16.711], [7.293, -0.082, 22.049], [5.544, 5.498, 23.866], [0.274, 2.638, 21.851], [3.791, 1.388, 23.435], [7.569, 9.977, 17.807], [2.04, 0.248, 23.852], [8.0, 4.073, 14.455], [5.538, 2.686, 23.82], [1.94, 8.953, 20.185], [2.05, 7.941, 23.798], [3.809, 7.89, 21.847], [0.286, 1.39, 23.434], [4.437, 6.566, 14.341], [3.8, 6.643, 23.435], [0.265, 8.776, 17.846], [9.045, 7.938, 23.812], [5.536, 4.429, 16.235], [2.046, 5.501, 23.858], [2.033, 2.688, 23.801], [5.545, 9.303, 22.331], [0.028, 8.063, 19.654], [9.041, 0.243, 23.86], [3.794, -0.082, 22.04], [5.55, 7.94, 23.81], [7.223, 3.049, 19.431], [3.721, 2.562, 19.769], [5.544, 4.052, 22.343], [7.336, 6.702, 15.746], [2.864, 5.399, 18.673], [9.015, 6.766, 19.615], [3.877, 5.072, 15.32], [5.536, 0.243, 23.858], [7.736, 2.481, 17.392], [3.134, 6.264, 16.878], [7.289, 1.389, 23.442], [5.772, 1.484, 19.389], [9.04, 9.302, 22.333], [2.095, 1.345, 19.445], [9.048, 5.496, 23.864], [3.799, 2.639, 21.854], [10.353, 1.018, 17.72], [3.797, 5.165, 22.05], [1.699, 10.183, 17.368], [3.599, 9.516, 17.919], [5.544, 3.983, 20.229], [9.596, 5.125, 16.744], [9.032, 2.686, 23.818], [7.287, 2.636, 21.857], [2.043, 9.307, 22.327], [9.016, 9.349, 20.239], [0.291, 5.164, 22.049], [3.826, 8.57, 19.65], [3.565, 3.6, 18.07], [0.124, 2.042, 19.572], [0.521, 3.545, 18.441], [9.088, 3.809, 20.199], [8.576, 1.432, 19.749], [9.685, 5.116, 18.694], [4.249, 6.696, 19.328], [0.289, 7.889, 21.849], [7.297, 6.643, 23.442], [7.49, 4.91, 16.284], [7.299, 7.887, 21.852], [7.9, 7.064, 13.343], [6.942, 0.681, 15.39], [2.163, 5.143, 12.89], [4.814, 1.763, 16.528], [0.74, 2.996, 16.275], [5.096, 9.628, 14.183], [7.515, 4.879, 18.444], [4.176, 8.234, 15.778], [6.752, 6.451, 19.943], [3.939, 9.398, 12.051], [0.776, 6.989, 16.235], [-0.004, 6.403, 14.025], [1.497, 3.696, 10.949], [1.947, 8.988, 15.771], [1.0, 6.271, 18.843], [1.537, 0.038, 14.175]]}, "run_times": ["melt and quench of 2 cells with the learned potential PET-MAD, 64 runs (160 atoms): 3,443 to 6,582 s each on 4 vCPUs (AMD EPYC, Intel Xeon).", "r²SCAN relaxation, 127 runs (160 atoms): 231 to 2,718 s each on 16 vCPUs (AMD EPYC, Intel Xeon).", "HSE06 single point, 4 runs (160 atoms): 812 to 946 s each on 16 vCPUs (Intel Xeon)."]}